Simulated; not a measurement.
{"material": "amorphous SiO₂/largely crystalline HfO₂ with an oxide layer of 50% Ba and 50% Nb", "family": "dipole layers between amorphous silica and largely crystalline hafnia", "design": {"dopant": "Ba", "codopant": "Nb", "share": 50}, "added_cations_1e14_per_cm2": {"Ba": 3.63, "Nb": 3.63}, "method": "Learned potentials made this structure. NEP89 quenched the two films, and PET-MAD relaxed them, and then, with every mass set to 25 u, melted the middle of the stack at 5000 K, held it at 3200 K for 4.5 ps, cooled it to 1400 K in 9 ps and then to 100 K, and relaxed it. r²SCAN at 500 eV (PAW, Γ point, dipole correction) then relaxed it for up to 12 steps, towards 0.12 eV/Å. Atoms tagged 0 stayed where the potentials put them, and those tagged 2 moved as one body. The undoped stacks' and crystalline oxides' values were calculated beforehand in the DFT code, with the same PAW files. A threshold shift is the vacuum step of a blank, which is the same stack with a layer of HfO₂, less this stack's.", "check_against_measurements": "This method missed its check: for six elements, differences between mean shifts were 0.32 V off, where 0.25 was allowed and predicting no change gives 0.44. That supports a large change's direction, and not its size. The other quantities are unchecked. No measured shift was compared for Ba. No measured shift was compared for Nb.", "limits": "There is no silicon channel, gate metal or fixed charge, and the layer was put at the interface by hand. The potentials have no explicit long-range electrostatics. PET-MAD's energies favour large dipoles more than r²SCAN's do, so it probably exaggerates differences between layers. The slab's free faces can set its gap. The melt's height is fixed by an assumed volume for each oxide, which the added thickness mostly repeats.", "note": "This is one small glass. Its step scatters from glass to glass by 0.6 to 1.2 V, depending on the layer, so only the mean of many is a prediction. A state's shares are as the DFT code divides it among the atoms, and another division would give other shares.", "zero_of_the_shifts": "The blank only adds HfO₂ to HfO₂, which should shift nothing, yet its vacuum step lies 0.26 ± 0.05 V from that of the stack with no layer, for an unknown cause. So the zero of these shifts is unsure by about that much, and those from the blank were mostly more negative than the measured ones.", "threshold_shift_of_all_cells_V": {"mean": -0.804, "standard_error": 0.074, "cells": 128, "mean_from_the_stack_with_no_layer": -0.539}, "r2SCAN": {"vacuum_step_hafnia_less_silica_eV": -0.689, "slab_gap_eV": 3.715, "highest_filled_state_shares": {"Si": 0.0, "O": 0.95, "Hf": 0.04, "Nb": 0.0, "Ba": 0.0}, "lowest_empty_state_shares": {"Si": 0.03, "O": 0.32, "Hf": 0.0, "Nb": 0.65, "Ba": 0.01}, "threshold_shift_V": -1.393, "largest_force_left_eV_per_angstrom": 0.255, "dopants": {"Ba": {"effective_coordination_number": 5.1, "oxygen_bond_angstrom": 2.658, "share_of_its_oxygens_on_Si": 0.5, "share_of_its_oxygens_on_Hf": 0.44}, "Nb": {"effective_coordination_number": 4.27, "oxygen_bond_angstrom": 1.9, "share_of_its_oxygens_on_Si": 0.47, "share_of_its_oxygens_on_Hf": 0.32}}, "Si_O_Si_bridges": 42, "oxygens_on_one_Si": 12, "O_O_bonds": 0}, "structure_from_the_learned_potentials": {"cell_angstrom": [10.5, 10.5, 30.0], "elements": "Si Si Si O O Si O Si O O O O O Si O Si O Si O O O Si O O Si O O O O O Si Si Si O Si Si O Si O O O O Si O Si O O O O O Si Si O O O Si Si O O O Si O O Si O O O O O O O O Hf O O O Hf O O O O O O O O O O O Hf Hf O O O O Hf O Hf Hf Hf Hf Hf O O O O Hf O Hf O Hf Hf O O O O Hf O O Hf O Hf Hf Hf O O Hf Hf O Hf Hf O O O O Hf O O O O O O O O O O O Nb Ba O O O Ba O O Ba O O O Nb O Nb Nb O Ba O O", "tags": "1000001001111010101000100000111111001100000110100011111111101111011010001222122122122221111112211121212112121222112111222112211122122121112212211111111111111111111111", "positions_angstrom": [[4.652, 9.439, 12.736], [4.351, 6.326, 9.05], [2.448, 8.462, 8.201], [2.838, 4.144, 6.361], [7.627, 9.33, 5.503], [5.653, 1.527, 7.95], [5.173, 0.756, 9.273], [7.677, 0.293, 6.197], [6.146, 0.677, 6.631], [1.656, 4.473, 11.002], [7.833, 7.919, 13.262], [3.782, 10.316, 13.719], [3.291, 3.109, 14.663], [7.079, 5.138, 6.303], [8.552, 10.043, 11.932], [1.261, 4.443, 6.611], [4.545, 7.842, 12.997], [0.442, 7.311, 6.552], [4.502, 9.533, 11.106], [1.574, 8.473, 6.817], [0.241, 3.421, 5.809], [9.214, 2.897, 6.126], [8.698, 5.5, 12.332], [8.537, 1.519, 5.467], [8.112, 7.9, 6.133], [5.745, 7.101, 8.891], [7.882, 7.853, 7.754], [10.353, 6.924, 8.002], [9.67, 4.315, 10.147], [0.491, 0.064, 11.181], [0.011, 7.746, 9.434], [9.498, 10.272, 10.66], [7.64, 6.293, 13.26], [10.43, 6.735, 10.688], [7.291, 6.694, 8.743], [4.309, 4.074, 7.039], [6.216, 9.955, 13.107], [9.036, 1.106, 15.427], [3.362, 9.729, 8.549], [4.557, 2.524, 7.352], [8.149, 4.062, 5.742], [8.451, 0.153, 7.615], [8.473, 1.536, 8.484], [9.486, 8.972, 9.702], [3.946, 10.447, 9.889], [7.405, 5.312, 7.895], [1.486, 8.375, 9.486], [3.285, 7.091, 8.115], [7.002, 2.208, 8.553], [9.685, 7.836, 5.699], [7.784, 9.527, 13.219], [9.21, 5.685, 10.838], [7.959, 6.469, 10.157], [3.94, 3.241, 11.978], [1.479, 3.381, 16.545], [3.024, 2.922, 16.276], [1.425, 1.374, 11.029], [8.93, 1.096, 9.952], [0.876, 2.312, 9.822], [4.376, 4.826, 8.474], [4.574, 6.367, 12.289], [6.104, 5.864, 12.776], [4.215, 6.313, 10.703], [0.72, 3.919, 9.763], [0.984, 4.418, 8.23], [2.888, 0.918, 10.568], [1.466, 2.167, 12.428], [9.368, 2.627, 7.724], [6.536, 7.459, 16.057], [7.318, 6.586, 5.569], [1.026, 5.926, 5.973], [5.529, 4.662, 6.114], [1.149, 9.827, 20.401], [3.654, 6.327, 22.711], [6.141, 1.081, 24.47], [3.654, 9.827, 22.712], [6.453, 2.816, 20.455], [6.184, 6.328, 22.513], [0.936, 6.323, 22.534], [5.024, 4.557, 20.842], [6.14, 4.579, 24.467], [3.342, 1.073, 24.531], [5.027, 1.106, 20.851], [8.581, 8.075, 24.533], [0.896, 4.574, 24.49], [6.141, 8.084, 24.463], [8.91, 2.82, 22.719], [3.386, 1.46, 16.932], [6.392, 9.77, 20.384], [3.715, 8.078, 18.962], [5.055, 8.082, 20.784], [10.258, 4.504, 20.836], [5.024, 6.281, 18.86], [6.183, 9.834, 22.509], [2.193, 6.324, 24.114], [7.73, 9.702, 18.812], [1.191, 6.357, 20.42], [9.124, 4.561, 19.069], [10.028, 1.072, 23.013], [9.023, 0.939, 18.969], [7.434, 9.825, 24.098], [2.284, 1.05, 20.712], [0.938, 9.825, 22.533], [8.63, 2.612, 14.926], [2.266, 4.618, 20.741], [2.192, 2.823, 24.113], [7.583, 4.559, 20.488], [10.025, 4.572, 23.016], [7.576, 7.954, 20.536], [7.434, 6.325, 24.1], [2.193, 9.824, 24.114], [8.91, 9.823, 22.717], [10.279, 8.117, 20.85], [2.534, 6.263, 18.793], [6.185, 2.823, 22.511], [1.087, 2.798, 20.435], [4.029, 4.022, 17.057], [7.568, 1.131, 20.408], [7.433, 2.822, 24.1], [3.341, 8.074, 24.53], [4.772, 4.577, 22.994], [3.65, 4.617, 19.26], [6.388, 6.307, 20.337], [0.938, 2.819, 22.531], [3.656, 2.826, 22.715], [9.066, 8.066, 19.106], [3.628, 1.076, 19.194], [2.294, 8.095, 20.523], [4.771, 8.078, 22.992], [4.773, 1.077, 22.993], [2.481, 9.926, 18.778], [0.897, 8.076, 24.491], [8.58, 4.572, 24.531], [8.365, 10.364, 14.516], [10.026, 8.075, 23.016], [6.03, 1.974, 16.0], [10.26, 1.034, 20.822], [10.279, 9.806, 18.855], [0.897, 1.076, 24.49], [8.583, 1.071, 24.532], [10.145, 2.746, 18.909], [8.911, 6.324, 22.721], [3.34, 4.576, 24.528], [5.028, 9.914, 18.901], [7.573, 3.0, 18.459], [5.102, 2.786, 18.922], [7.964, 6.447, 16.512], [2.067, 10.031, 15.912], [9.107, 7.828, 16.974], [6.506, 4.843, 16.477], [3.436, 5.582, 13.129], [4.265, 6.253, 15.696], [9.42, 4.688, 16.829], [7.759, 6.231, 18.55], [6.202, 9.866, 16.607], [10.248, 6.301, 19.019], [2.558, 2.862, 19.031], [8.585, 0.814, 16.945], [6.09, 3.265, 17.234], [3.732, 8.3, 16.987], [2.448, 3.832, 12.696], [10.348, 3.543, 15.546], [0.639, 4.295, 14.127], [5.54, 2.136, 13.498], [8.145, 5.799, 14.693], [0.145, 1.37, 15.422]]}, "structure_after_r2SCAN": {"cell_angstrom": [10.5, 10.5, 30.0], "elements": "Si Si Si O O Si O Si O O O O O Si O Si O Si O O O Si O O Si O O O O O Si Si Si O Si Si O Si O O O O Si O Si O O O O O Si Si O O O Si Si O O O Si O O Si O O O O O O O O Hf O O O Hf O O O O O O O O O O O Hf Hf O O O O Hf O Hf Hf Hf Hf Hf O O O O Hf O Hf O Hf Hf O O O O Hf O O Hf O Hf Hf Hf O O Hf Hf O Hf Hf O O O O Hf O O O O O O O O O O O Nb Ba O O O Ba O O Ba O O O Nb O Nb Nb O Ba O O", "tags": "1000001001111010101000100000111111001100000110100011111111101111011010001222122122122221111112211121212112121222112111222112211122122121112212211111111111111111111111", "positions_angstrom": [[4.492, 9.338, 12.747], [4.351, 6.326, 9.05], [2.448, 8.462, 8.201], [2.838, 4.144, 6.361], [7.627, 9.33, 5.503], [5.653, 1.527, 7.95], [5.124, 0.79, 9.28], [7.677, 0.293, 6.197], [6.146, 0.677, 6.631], [1.693, 4.322, 10.924], [7.61, 7.758, 13.11], [3.463, 9.947, 13.757], [2.765, 3.086, 14.554], [7.079, 5.138, 6.303], [8.267, 9.904, 11.796], [1.261, 4.443, 6.611], [4.529, 7.711, 12.892], [0.442, 7.311, 6.552], [4.429, 9.546, 11.117], [1.574, 8.473, 6.817], [0.241, 3.421, 5.809], [9.214, 2.897, 6.126], [8.612, 5.399, 12.257], [8.537, 1.519, 5.467], [8.112, 7.9, 6.133], [5.745, 7.101, 8.891], [7.882, 7.853, 7.754], [10.353, 6.924, 8.002], [9.663, 4.289, 10.107], [0.32, -0.017, 11.228], [0.011, 7.726, 9.44], [9.346, 10.192, 10.648], [7.45, 6.148, 13.097], [10.442, 6.707, 10.697], [7.291, 6.694, 8.743], [4.309, 4.074, 7.039], [6.019, 9.897, 13.188], [8.696, 0.841, 15.334], [3.362, 9.729, 8.549], [4.557, 2.524, 7.352], [8.149, 4.062, 5.742], [8.451, 0.153, 7.615], [8.473, 1.536, 8.484], [9.443, 8.92, 9.666], [3.898, 10.457, 9.896], [7.405, 5.312, 7.895], [1.472, 8.382, 9.48], [3.285, 7.091, 8.115], [7.002, 2.208, 8.553], [9.685, 7.836, 5.699], [7.559, 9.367, 13.122], [9.219, 5.655, 10.809], [7.988, 6.477, 10.135], [3.965, 2.937, 11.984], [0.98, 3.312, 16.449], [2.46, 2.739, 16.138], [1.269, 1.274, 10.973], [8.843, 1.063, 9.965], [0.737, 2.212, 9.752], [4.376, 4.826, 8.474], [4.47, 6.265, 12.198], [5.988, 5.642, 12.492], [4.074, 6.295, 10.64], [0.702, 3.837, 9.73], [0.984, 4.418, 8.23], [2.731, 0.839, 10.503], [1.315, 2.072, 12.362], [9.368, 2.627, 7.724], [5.932, 7.191, 15.781], [7.318, 6.586, 5.569], [1.026, 5.926, 5.973], [5.529, 4.662, 6.114], [0.462, 9.569, 20.173], [2.931, 6.056, 22.474], [5.418, 0.81, 24.233], [2.931, 9.556, 22.475], [5.766, 2.548, 20.236], [5.46, 6.057, 22.276], [0.213, 6.052, 22.297], [4.322, 4.286, 20.599], [5.417, 4.308, 24.23], [2.619, 0.802, 24.294], [4.324, 0.826, 20.626], [7.858, 7.804, 24.296], [0.173, 4.303, 24.253], [5.418, 7.813, 24.226], [8.187, 2.549, 22.481], [2.8, 1.249, 16.69], [5.698, 9.52, 20.142], [3.024, 7.849, 18.763], [4.344, 7.827, 20.533], [9.561, 4.238, 20.613], [4.346, 6.023, 18.614], [5.46, 9.563, 22.272], [1.47, 6.054, 23.876], [7.047, 9.464, 18.579], [0.49, 6.104, 20.192], [8.439, 4.294, 18.867], [9.305, 0.801, 22.776], [8.352, 0.684, 18.788], [6.711, 9.554, 23.861], [1.59, 0.788, 20.483], [0.214, 9.554, 22.295], [8.248, 2.285, 14.675], [1.562, 4.366, 20.507], [1.469, 2.552, 23.876], [6.877, 4.302, 20.27], [9.302, 4.301, 22.779], [6.867, 7.694, 20.3], [6.711, 6.054, 23.863], [1.47, 9.554, 23.877], [8.187, 9.552, 22.479], [9.575, 7.858, 20.624], [1.849, 6.023, 18.568], [5.462, 2.552, 22.273], [0.417, 2.542, 20.206], [3.48, 3.793, 16.924], [6.873, 0.868, 20.204], [6.71, 2.551, 23.862], [2.618, 7.804, 24.292], [4.049, 4.306, 22.757], [2.962, 4.38, 19.044], [5.692, 6.045, 20.105], [0.215, 2.548, 22.294], [2.933, 2.555, 22.477], [8.375, 7.829, 18.895], [2.962, 0.813, 18.978], [1.595, 7.84, 20.312], [4.048, 7.807, 22.755], [4.05, 0.806, 22.756], [1.806, 9.662, 18.553], [0.174, 7.805, 24.253], [7.857, 4.301, 24.294], [8.309, 10.038, 14.396], [9.303, 7.804, 22.778], [5.507, 1.763, 15.692], [9.561, 0.774, 20.592], [9.59, 9.541, 18.646], [0.174, 0.805, 24.253], [7.86, 0.8, 24.295], [9.495, 2.493, 18.682], [8.188, 6.053, 22.484], [2.617, 4.305, 24.291], [4.362, 9.672, 18.647], [6.929, 2.733, 18.247], [4.475, 2.442, 18.683], [7.338, 6.192, 16.331], [1.578, 9.769, 15.579], [8.464, 7.57, 16.776], [5.916, 4.519, 16.147], [3.368, 5.409, 13.007], [3.634, 6.024, 15.61], [8.762, 4.458, 16.699], [7.05, 5.963, 18.321], [5.494, 9.651, 16.284], [9.543, 6.048, 18.811], [1.917, 2.601, 18.826], [8.014, 0.599, 16.754], [5.467, 2.985, 17.0], [3.115, 8.077, 16.785], [2.482, 3.595, 12.628], [9.839, 3.379, 15.478], [-0.003, 4.2, 14.096], [6.153, 2.751, 13.359], [7.706, 5.508, 14.527], [-0.234, 1.211, 15.464]]}, "run_times": ["melt and quench of 2 cells with the learned potential PET-MAD, 64 runs (166 atoms): 2,887 to 5,037 s each on 4 vCPUs (AMD EPYC, Intel Xeon).", "r²SCAN relaxation, 128 runs (166 atoms): 111 to 1,310 s each on 16 vCPUs (AMD EPYC, Intel Xeon).", "HSE06 single point, 4 runs (166 atoms): 377 to 458 s each on 16 vCPUs (AMD EPYC)."]}